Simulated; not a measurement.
{"material": "Pm-3m PrHg(111) on P4/mmm CoPt(101)", "family": "joints between two conductors", "design": {"substrate": "CoPt", "film": "PrHg", "fit": 1}, "method": "One abrupt interface between two stoichiometric slabs in vacuum, at 0 K, with the film strained to the substrate. Indices are on the axes of each space group's standard setting. Each crystal was relaxed beforehand in r²SCAN+rVV10 in VASP. The learned potential PET-MAD ranked its faces and endings, and with D3 chose the arrangement, and but for magnetic metals and some other magnets set the film's thinning and inner displacements and each slab's far face, which DFT holds as they are. r²SCAN+rVV10 in our DFT code (PAW, 480 eV, dipole correction) relaxed up to 6 Å on each side of the interface, and the same atoms of each slab alone, for up to three pairs of endings. The values are those of the pair with the highest work of separation less the cost of its two cuts, which is the potential's less what the bare slabs gain in DFT.", "check_against_measurements": {"summary": "The works were compared with published values for 30 pairs. The 6 pairs of solid elements, whose values rest on estimated surface energies, were 0.27 J/m² off (root mean square), but the 24 of a metal on a carbide, nitride or boride, mostly measured as liquid drops and then raised by 28% (the median by which the solid metals' calculated surface energies exceed their liquids' measured surface tensions), were 1.3 J/m² too high on average, and their differences hardly beat predicting none (1.15 against 1.26 J/m²). The work functions of 41 faces, nearly all of elements, were 0.31 eV off, and 0.11 eV too low on average. Works between other compounds, and the distance, are unchecked. About a fifth of the library was added after this comparison: most of its magnets, ordered alloys and semimetals, every crystal of over 24 atoms, and those with Pr, Nd or a noble gas.", "properties": {"work of separation": {"bar": "missed, with an error in a change of 1.18 J/m², against a bar of 0.45 and 1.44 for predicting no change", "least_change_taken_as_resolved": "1.45 J/m²"}, "contact potential": {"bar": "missed, with an error in a change of 0.41 eV, against a bar of 0.30 and 0.82 for predicting no change", "least_change_taken_as_resolved": "0.45 eV"}}}, "warnings": ["The 4f electrons of Pr are held in the core, as for a trivalent atom, by pslibrary's PAW files with an added f projector that was set by agreement with VASP.", "Nothing tests how far the two crystals would react in time, or whether this interface could be grown. Other faces, endings or oxygen contents can give very different values."], "substrate": {"formula": "CoPt", "space_group": "P4/mmm", "lattice_lengths_A": [2.672, 2.672, 3.711], "face": "(101)", "cells_in_the_ending": 1, "outer_planes_before_relaxing": "CoPt, CoPt at 2.2 Å", "on_the_relaxed_bare_face": "each element's outermost atom lies at a depth of 0.0 Å for Pt and 0.1 Å for Co", "bare_work_function_eV": 5.12}, "film": {"formula": "PrHg", "space_group": "Pm-3m", "lattice_lengths_A": [3.825, 3.825, 3.825], "face": "(111)", "cells_in_the_ending": 1, "outer_planes_before_relaxing": "Hg, Pr at 1.1 Å, Hg at 2.2 Å", "on_the_relaxed_bare_face": "each element's outermost atom lies at a depth of 0.0 Å for Hg and 0.8 Å for Pr", "note": "The lattice lengths are the unstrained crystal's, and the bare levels the strained film's.", "bare_work_function_eV": 3.79}, "fit": "1 cell of PrHg(111) on 2 of CoPt(101), with [10-1] along [1-1-1], in 24.4 Å² and 36 atoms; the film is strained by −1.2% and −2.4% in the plane and +1.9% along its normal", "values": {"work_of_separation_J_per_m2": 2.84, "shortest_distance_across_A": 2.7, "contact_potential_eV": -1.33}, "standard_errors": {"work_of_separation_J_per_m2": 0.04, "contact_potential_eV": 0.6, "shortest_distance_across_A": 0.03}, "definitions": {"work_of_separation_J_per_m2": "The energy to part the interface into two relaxed slabs, with the film still strained.", "shortest_distance_across_A": "The shortest distance between an atom of the substrate and one of the film.", "contact_potential_eV": "The film's work function less the substrate's, on the bare faces that join.", "standard_errors": "Rough allowances for tied endings, a field in a slab, charge in r²SCAN's bands or a semimetal's gap on the k-mesh. They aren't statistical, and leave out the method's own error."}, "search": ["the learned potential PET-MAD, with D3's dispersion, relaxed 32 placings of 2 pairs of endings, and has a work of separation of 3.38 J/m² for this one", "CoPt ends, before relaxing and in one cell of its face, in CoPt, CoPt at 2.2 Å", "PrHg ends, before relaxing and in one cell of its face, in Hg, Pr at 1.1 Å, Hg at 2.2 Å", "CoPt's (101) is (111) on the fcc-like axes that are often used for it", "the potential has no spin, and was given Ni in place of Co and La in place of Pr", "in the search, ferromagnetic CoPt kept its bulk's structure throughout"], "other_endings": ["in the same DFT with PrHg ending in Pr, Hg at 1.1 Å, Pr at 2.2 Å, which ranks 0.06 J/m² behind: contact potential −2.52 eV and work of separation 2.76 J/m², with a bare work function of 2.60 eV for PrHg and Pr–Co nearest across (its joined cell's furthest atom, of Pt, moved 0.92 Å)", "another pair of endings ties with the first, in this ranking or in the potential's alone, so its values could have come first"], "bonding": "shortest distance across 2.70 Å (Hg–Co, the film's atom first); contacts within 1.17 times their covalent radii and 0.7 Å of both atoms' shortest: Hg–Co 8.2 per nm² at 2.70 Å, Hg–Pt 4.1 per nm² at 2.80 Å, Pr–Pt 4.1 per nm² at 2.92 Å, Pr–Co 8.2 per nm² at 3.09 Å", "structure": {"cell_A": [[2.672, 4.573, 0.0], [-2.672, 4.573, 0.0], [0.0, 0.0, 38.4]], "symbols": "Co Pt Co Pt Co Pt Co Pt Co Pt Co Pt Co Pt Co Pt Co Pt Co Pt Co Pt Co Pt Pr Hg Pr Hg Pr Hg Pr Hg Pr Hg Pr Hg", "substrate_atoms": 24, "positions_from_the_learned_potential_A": [[-0.0, 1.34, 6.55], [1.34, 3.63, 6.55], [-0.0, 2.9, 8.72], [-1.34, 5.19, 8.72], [-0.0, 4.46, 10.88], [-1.34, 6.75, 10.88], [-0.0, 1.45, 13.05], [1.34, 3.74, 13.05], [-0.0, 3.01, 15.22], [-1.34, 5.3, 15.22], [0.0, 0.0, 17.39], [1.34, 2.29, 17.39], [-0.0, 5.91, 6.55], [-1.34, 3.63, 6.55], [-0.0, 7.47, 8.72], [1.34, 5.19, 8.72], [0.0, 9.04, 10.88], [1.34, 6.75, 10.88], [-0.0, 6.02, 13.05], [-1.34, 3.74, 13.05], [-0.0, 7.58, 15.22], [1.34, 5.3, 15.22], [0.0, 4.57, 17.39], [1.34, 6.86, 17.39], [-1.31, 2.27, 31.85], [-1.32, 5.33, 30.93], [1.35, 3.81, 29.62], [-1.32, 2.3, 28.57], [-1.32, 5.36, 27.24], [1.34, 3.84, 26.11], [-1.33, 2.32, 24.99], [-1.33, 5.37, 23.82], [1.35, 3.85, 22.72], [-1.33, 2.34, 21.52], [-1.32, 5.41, 19.78], [1.35, 3.96, 19.58]], "relaxed_positions_A": [[0.0, 1.34, 6.55], [1.34, 3.63, 6.55], [0.0, 2.9, 8.72], [-1.34, 5.19, 8.72], [0.0, 4.46, 10.88], [-1.34, 6.75, 10.88], [-0.0, 1.41, 13.03], [1.34, 3.71, 13.07], [-0.06, 2.97, 15.24], [-1.34, 5.31, 15.18], [0.11, -0.08, 17.29], [1.34, 2.32, 17.35], [0.0, 5.91, 6.55], [-1.34, 3.63, 6.55], [0.0, 7.47, 8.72], [1.34, 5.19, 8.72], [0.0, 9.04, 10.88], [1.34, 6.75, 10.88], [0.01, 5.98, 13.03], [-1.34, 3.71, 13.06], [0.06, 7.54, 15.24], [1.33, 5.26, 15.24], [-0.1, 4.5, 17.3], [1.34, 6.78, 17.57], [-1.31, 2.34, 31.7], [-1.32, 5.4, 30.78], [1.36, 3.88, 29.47], [-1.32, 2.37, 28.41], [-1.32, 5.42, 27.09], [1.34, 3.91, 25.96], [-1.33, 2.38, 24.83], [-1.33, 5.45, 23.65], [1.34, 3.95, 22.65], [-1.33, 2.45, 21.44], [-1.33, 5.54, 19.93], [1.34, 4.06, 19.54]], "largest_force_eV_per_A": 0.058}, "run_times": ["structure search with the learned potential PET-MAD and D3 (36 atoms): 71 s on 16 vCPUs (AMD EPYC).", "r²SCAN+rVV10 relaxation of a slab in our DFT code, 5 runs (12 to 36 atoms): 34 to 1,239 s each on 16 vCPUs (AMD EPYC, Intel Xeon).", "r²SCAN+rVV10 single point of a slab in our DFT code, 5 runs (12 to 36 atoms): 23 to 696 s each on 16 vCPUs (AMD EPYC, Intel Xeon).", "r²SCAN+rVV10 relaxation of a slab in our DFT code (36 atoms): 15,938 s on 16 vCPUs (Intel Xeon)."]}